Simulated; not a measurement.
{"formula": "CaMgPtIn", "space_group": "Cmc2_1", "property": "orbital make-up of the electronic states", "method": {"name": "r²SCAN, with Löwdin's projections of the states", "program": "our DFT code", "known_error": "In our tests on 61 crystals, our DFT code and VASP agreed within 0.05 eV on a centre and 1 point on a share nine times in ten, but another choice of orbitals often changes a share by 10 to 60% of itself, and typically moves a centre by 0.1 eV, or by 0.3 for an early metal's d and 0.7 for a metal's p."}, "notes": ["Our DFT code projects the states on free atoms' orbitals, made orthogonal by Löwdin's method, and our own script averages over energy, so counts and shares are approximate.", "A shell's centre is the mean energy of the middle 80% of its filled states, over all its element's atoms, and its marks are the means around their 10% and 90% points. Its count includes its share of the bonds, so a formally empty shell has one too.", "Energies are from the Fermi level, and states are counted down to −12 eV, or −17 for In 5s and In 5p. A shell may have gaps between its marks, so its centre is a mean and needn't be a level. Weight in a distant band can pull a mark far out, and the centre too.", "Densities of states are of both spins, and are converged to about 5%, except beside narrow peaks and in dips. Those at the Fermi level are averaged over about 0.1 eV, so beside a steep edge they take in its tail.", "The rest of the states lies in shells that aren't named, such as most elements' outer s, or in no orbital, as between the atoms. Most metals' empty p shells aren't projected on, so their neighbours' counts and shares take in part of that weight.", "The empty d shell of Ca is projected on for the shares, and not for the counts.", "The d shell of Ca is wide enough to take in part of the neighbours' states, so its weight at the Fermi level can be too high.", "These states are calculated without spin–orbit coupling, which would split In 5p and Pt 5d."], "values": {"filled_shells": {"Pt 5d": {"electrons_per_atom": 9.3, "centre_eV": -3.26, "lower_mark_eV": -4.1, "upper_mark_eV": -2.2}, "In 5s": {"electrons_per_atom": 1.5, "centre_eV": -5.71, "lower_mark_eV": -7.6, "upper_mark_eV": -1.7}, "In 5p": {"electrons_per_atom": 3.0, "centre_eV": -2.38, "lower_mark_eV": -4.9, "upper_mark_eV": -0.4}}, "states_at_the_fermi_level_per_eV_per_atom": 0.38, "mean_states_per_eV_per_atom_in_ranges_from_the_fermi_level": {"−1.5 to 0 eV": 0.42, "−0.3 to 0 eV": 0.37, "0 to 0.3 eV": 0.37, "0 to 1.5 eV": 0.4}, "shares_at_the_fermi_level_percent": {"In 5p": 40, "Ca 3d": 21, "Pt 5d": 11, "In 5s": 3, "the rest": 25}, "states_at_the_fermi_level_per_eV_per_atom_of_its_element": {"Ca 3d": 0.31, "Pt 5d": 0.17, "In 5s": 0.041, "In 5p": 0.6}}, "structure": {"cell": {"a": 4.272, "b": 10.344, "c": 8.098}, "sites": [["Ca", "4a", 0, 0.0609, 0], ["Mg", "4a", 0, 0.3403, 0.1942], ["Pt", "4a", 0, 0.2251, 0.5023], ["In", "4a", 0, 0.3579, 0.8032]], "relaxed_in": "r²SCAN", "starting_structure": "a calculated one from the Open Quantum Materials Database"}, "ground_state": {"method": "r²SCAN", "program": "our DFT code", "energy_above_hull_meV_per_atom": 0, "magnetic_order": "none"}, "notes_on_the_results": {"notes": ["Within 1.5 eV of the Fermi level the density of states, per eV and atom and averaged over about 0.1 eV, is highest (0.61) at −0.55 eV. It stays above half of that from −1.93 to +1.48 eV, which reaches beyond those 1.5 eV. Within 1.5 eV of the Fermi level it is lowest (0.30) at the upper end of that range."]}, "run_times": {"this_property": ["Our DFT code, r²SCAN single point with density of states, 2 runs (8 atoms, 405 k-points, 2,312-point k-mesh for the density of states): 45 to 52 s each on 16 vCPUs (AMD EPYC).", "Of these, the runs added for the analysis of the shells (methods run: r²SCAN) used 14 vCPU-minutes.", "Of these, the runs added for the analysis of the Fermi level (methods run: r²SCAN) used 12 vCPU-minutes.", "A calculation may also rest on runs that weren't added for it."]}}